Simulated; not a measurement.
{"formula": "HfGeTe", "space_group": "P4/nmm", "property": "Bader charges", "method": {"name": "r²SCAN, with Bader's analysis of the density", "program": "our DFT code", "known_error": "In our tests on over 100 crystals, our DFT code's and VASP's mean charges of an element differed by 0.01 e in the median, and by about 0.3 e at most, in perchlorates, where our DFT code's match a calculation with all the electrons."}, "notes": ["A Bader charge is not an oxidation state: in a salt it's usually smaller, and in an alloy it also counts how the atoms share the space.", "Our own script averages the atoms' charges, and gives any maximum of the density on a bond between two like atoms of a non-metal or metalloid to those atoms.", "Electrons between the atoms, as in an electride, count as an atom's unless the density has a maximum there.", "The values leave out spin–orbit coupling."], "caution": "The crystal's structure or ground state is in some doubt; see the notes after the results.", "structure": {"origin_choice": 2, "cell": {"a": 3.731, "c": 10.238}, "sites": [["Hf", "2c", 0.25, 0.25, 0.2075], ["Ge", "2a", 0.75, 0.25, 0], ["Te", "2c", 0.25, 0.25, 0.6617]], "relaxed_in": "r²SCAN", "starting_structure": "a measured one from the Crystallography Open Database"}, "values": {"mean_charges_e": {"Hf": 1.67, "Ge": -0.68, "Te": -0.98}, "mean_basin_volumes_Å3": {"Hf": 14.8, "Ge": 19.6, "Te": 36.8}}, "ground_state": {"method": "r²SCAN", "program": "our DFT code", "energy_above_hull_meV_per_atom": 0, "magnetic_order": "none"}, "notes_on_the_results": {"notes": ["The remaining notes are on the crystal's structure and ground state.", "The crystal's relaxation moved far from the starting structure.", "Its volume ends 12% larger and its cell's c ends 20% longer than in the measured structure from which it began, which is beyond the usual error."]}, "run_times": {"this_property": ["Our DFT code, r²SCAN single point with Bader charges (6 atoms, 600 k-points): 11 s on 4 vCPUs (AMD EPYC)."]}}